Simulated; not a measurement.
{"formula": "Ti5VRu6", "space_group": "Immm", "property": "plasma frequency and Fermi velocity", "method": {"name": "r²SCAN", "program": "The DFT code and BoltzTraP2 26.3.1", "known_error": "In our tests on 28 metals, its plasma frequencies missed the measured ones by 13% in the median and were mostly too high, most of all in the magnets Fe and FeSn, at 1.7 and 2.6 times the measured."}, "notes": ["BoltzTraP2 interpolated the bands from 1331 irreducible k-points. The sums over the Fermi surface are at 300 K, without spin–orbit coupling. The plasma frequency is Drude's, unscreened. All electrons are taken to have one mean free path λ, which isn't calculated. Correlations that make electrons heavier are left out."], "values": {"plasma_frequency_eV": 4.06, "rms_fermi_velocity_1e5_m_per_s": 5.33, "resistivity_times_mean_free_path_1e-16_ohm_m2": 16.7, "lowest_plasma_frequency_eV": 3.86, "highest_plasma_frequency_eV": 4.27, "resistivity_times_mean_free_path_along_best_axis_1e-16_ohm_m2": 14.7, "resistivity_times_mean_free_path_along_worst_axis_1e-16_ohm_m2": 19.0}, "structure": {"cell": {"a": 4.316, "b": 6.105, "c": 12.948}, "sites": [["Ti", "2a", 0, 0, 0], ["Ti", "4i", 0, 0, 0.3349], ["Ti", "4j", 0.5, 0, 0.1672], ["V", "2d", 0.5, 0, 0.5], ["Ru", "4h", 0, 0.2476, 0.5], ["Ru", "8l", 0, 0.2513, 0.1653]], "relaxed_in": "r²SCAN", "starting_structure": "a calculated one from the Alexandria database"}, "ground_state": {"method": "r²SCAN", "program": "dft", "energy_above_hull_meV_per_atom": 8, "magnetic_order": "none"}, "notes_on_the_results": {"notes": ["The plasma frequency is 4.27 eV along b, 4.03 along c and 3.86 along a, with a root mean square of 4.06. On their own k-mesh, these sums have 0.32 states per eV and atom at the Fermi level.", "The resistivity times λ is 14.7 × 10⁻¹⁶ Ω m² along b, 16.8 along c and 19.0 along a, with a harmonic mean of 16.7."]}, "run_times": {"this_property": ["r²SCAN single point with band energies, 8 runs (12 atoms, 243 k-points): from 11 s (bands at 93 k-points) to 25 s (bands at 666 k-points) on 16 vCPUs (AMD EPYC), summing to 2.4 min.", "BoltzTraP2, band interpolation and Boltzmann transport, 4 runs (12 atoms, 9 bands): from 4 s (93 irreducible k-points) to 16 s (1,331 irreducible k-points) on 4 vCPUs (AMD EPYC), summing to 33 s.", "Together these used 41 vCPU-minutes."]}}